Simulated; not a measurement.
{"formula": "LaCuCl4", "space_group": "I4_1/amd", "property": "electric field gradients and quadrupole couplings", "method": {"name": "r²SCAN+rVV10", "program": "dft", "known_error": "In our tests on 74 crystals, 83 quadrupole couplings of various elements lay typically 10% from the measured ones, and within 25% four times in five, though small ones can be far off."}, "notes": ["The gradients are for atoms at rest. Vzz is the tensor's principal value of largest size. A coupling is the size of eQVzz/h, for the isotope's tabulated quadrupole moment Q (Stone, IAEA, INDC(NDS)-0833, 2021).", "The remaining notes are on the crystal's structure and ground state.", "r²SCAN binds monovalent Cu in halides too weakly against divalent Cu and the metal, by 0.3 to 0.5 eV for each Cu atom in our tests against measurement. So it makes the real CuCl, CuBr and CuI unstable, and halides with less Cu too stable.", "r²SCAN+rVV10 puts Cu's and Ag's filled d levels too high, so such a compound's gap is typically 1 to 2 eV too narrow, and can close."], "caution": "Some of these results are doubtful; see the notes after them.", "values": {"sites": {"La": {"Vzz_1e21_V_per_m2": 6.24, "asymmetry": 0.0, "isotope": "139La", "quadrupole_coupling_size_MHz": 31.1, "highest_NQR_line_MHz": 6.66}, "Cu": {"Vzz_1e21_V_per_m2": -1.17, "asymmetry": 0.0, "Vzz_axis": "along c", "isotope": "63Cu", "quadrupole_coupling_size_MHz": 6.23, "highest_NQR_line_MHz": 3.12}, "Cl": {"Vzz_1e21_V_per_m2": -5.84, "asymmetry": 0.89, "isotope": "35Cl", "quadrupole_coupling_size_MHz": 11.5, "highest_NQR_line_MHz": 6.49}}}, "structure": {"origin_choice": 2, "cell": {"a": 8.893, "c": 8.12}, "sites": [["La", "4a", 0, 0.75, 0.125], ["Cu", "4b", 0, 0.25, 0.375], ["Cl", "16h", 0, 0.0628, 0.1856]], "relaxed_in": "r²SCAN+rVV10", "starting_structure": "a calculated one from the Alexandria database"}, "ground_state": {"method": "r²SCAN+rVV10", "program": "dft", "energy_above_hull_meV_per_atom": 82, "magnetic_order": "none"}, "notes_on_the_results": {"notes": ["By Löwdin's projections, Cu's d orbitals hold 9.86 electrons, and dxy + dx²−y² − (dxz + dyz)/2 − dz² is +0.02, with z along the axis of Vzz. These counts move charge from anions to cations, so they compare only between sites with like neighbours, and to about 0.03 electron. A positive imbalance makes Vzz more positive, but uneven p orbitals, which aren't counted, often outweigh it.", "Where the asymmetry is near 1, Vzz's sign and axis say little."]}, "run_times": {"this_property": ["r²SCAN+rVV10 single point with electric field gradients (12 atoms, 5×5×5 k-mesh): 30 s on 4 vCPUs (Intel Xeon).", "r²SCAN+rVV10 single point (12 atoms, 5×5×5 k-mesh): 34 s on 4 vCPUs (Intel Xeon).", "Together these used 4.3 vCPU-minutes."]}}